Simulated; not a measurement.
{"formula": "Sc2Nb3Ge4", "space_group": "Pnma", "property": "surface energy and work function", "of": {"face": "(0 1 0)", "termination": "Ge, with Sc at 0.73 Å beneath it as cut"}, "method": {"name": "r²SCAN on a slab", "program": "dft", "known_error": "In our r²SCAN tests, work functions were 0.2 eV too low on average and up to 0.7 (37 faces of 16 crystals), and five elements' mean surface energies within 21% of measurement; compounds' are untested."}, "notes": ["The surface stress is rough: in our test on one face of a metal, it went from 0.8 to 1.9 N/m with the mesh and the thickness.", "The slab is bare and stoichiometric. A learned potential (PET-OMat) chose its cut and starting positions, from which r²SCAN relaxed it. A reconstruction may have been missed, and no other thickness was tried."], "structure": {"cell": {"a": 6.829, "b": 13.271, "c": 7.006}, "sites": [["Sc", "8d", 0.0066, 0.0947, 0.1772], ["Nb", "4c", 0.1667, 0.25, 0.5111], ["Nb", "8d", 0.157, 0.6261, 0.3282], ["Ge", "4c", 0.0431, 0.25, 0.8884], ["Ge", "4c", 0.3072, 0.25, 0.1469], ["Ge", "8d", 0.1821, 0.0396, 0.5342]], "relaxed_in": "r²SCAN", "starting_structure": "a calculated one from the Materials Project", "slab": {"atoms": 36, "thickness_A": 13.3, "surface_cell": {"a": 6.83, "b": 7.01, "gamma": 90.0}}}, "values": {"surface_energy_J_per_m2": 1.65, "work_function_eV": 4.81, "tensile_surface_stress_averaged_over_directions_N_per_m": 1.8, "outer_atoms_move_out_from_slab_middle_A": {"Ge": -0.04}}, "ground_state": {"method": "r²SCAN", "program": "dft", "energy_above_hull_meV_per_atom": 0, "magnetic_order": "none"}, "notes_on_the_results": {"notes": ["The cut breaks 16.7 Sc–Ge (2.95 to 2.99 Å), 8.4 Nb–Ge (2.64 Å), 8.4 Sc–Nb (3.28 Å), 4.2 Ge–Ge (2.74 Å) and 4.2 Sc–Sc (3.53 Å) bonds per nm², for the two new faces together."]}, "run_times": {"this_property": ["The learned potential PET-OMat, first guess at the structure, which DFT may not use (36 atoms): 13 s on 4 vCPUs (AMD EPYC).", "The learned potential PET-OMat, screening and relaxations of candidate slabs, 4 runs (at most 112 atoms): from 48 s (1 face) to 4.0 min (12 faces) on 16 vCPUs, summing to 7.0 min.", "r²SCAN relaxation in a fixed cell, 4 runs (cell with vacuum): from 46 s (36 atoms, 36 k-points, 5 steps) to 1.9 min (72 atoms, 18 k-points, 6 steps) on 16 vCPUs, summing to 5.8 min.", "r²SCAN single point, 7 runs: from 38 s (36 atoms, 64 k-points, cell with vacuum) to 2.0 min (72 atoms, 40 k-points, cell with vacuum) on 16 vCPUs (AMD EPYC), summing to 8.4 min.", "Together these used 5.7 vCPU-hours.", "These runs were for 4 cuts of its faces together."]}}